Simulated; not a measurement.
{"formula": "C6H12Li2O12S2", "space_group": "P-1", "property": "electric field gradients and quadrupole couplings", "method": {"name": "r²SCAN+rVV10", "program": "dft", "known_error": "In our tests on 74 crystals, 83 quadrupole couplings of various elements lay typically 10% from the measured ones, and within 25% four times in five, though small ones can be far off."}, "notes": ["The gradients are for atoms at rest. Vzz is the tensor's principal value of largest size. A coupling is the size of eQVzz/h, for the isotope's tabulated quadrupole moment Q (Stone, IAEA, INDC(NDS)-0833, 2021). A site's number counts its element's sites in the structure's order.", "Our tests had no ²H. Where water or a CH₃, NH₃ or NH₄ group turns, a measured coupling is an average, and can be far smaller.", "The remaining notes are on the crystal's structure and ground state.", "The gap in r²SCAN+rVV10 is typically 20 to 30% too narrow, by our tests."], "caution": "Some of these results are doubtful; see the notes after them.", "structure": {"cell": {"a": 6.196, "b": 7.092, "c": 8.088, "alpha": 72.7, "beta": 69.34, "gamma": 66.55}, "sites": [["Li", "2i", 0.1975, 0.318, 0.0997], ["H", "2i", 0.0928, 0.0071, 0.3101], ["H", "2i", 0.1787, 0.0953, 0.4203], ["H", "2i", 0.2849, 0.6739, 0.8733], ["H", "2i", 0.3489, 0.6967, 0.0837], ["H", "2i", 0.3609, 0.9042, 0.9478], ["H", "2i", 0.4679, 0.2195, 0.3959], ["C", "2i", 0.3409, 0.3938, 0.6075], ["C", "2i", 0.3581, 0.5504, 0.6691], ["C", "2i", 0.4816, 0.3425, 0.4407], ["O", "2i", 0.1084, 0.5684, 0.2243], ["O", "2i", 0.1454, 0.1112, 0.6552], ["O", "2i", 0.2026, 0.0796, 0.2992], ["O", "2i", 0.1996, 0.1686, 0.9173], ["O", "2i", 0.2183, 0.5919, 0.8348], ["O", "2i", 0.4336, 0.751, 0.9633], ["S", "2i", 0.1301, 0.2664, 0.7476]], "relaxed_in": "r²SCAN+rVV10", "starting_structure": "a measured one from the Crystallography Open Database"}, "values": {"sites": {"Li": {"Vzz_1e21_V_per_m2": -0.046, "asymmetry": 0.44, "Vzz_axis": "at 35° to its shortest bond (to O)", "isotope": "7Li", "quadrupole_coupling_size_MHz": 0.045, "highest_NQR_line_MHz": 0.023}, "H1": {"Vzz_1e21_V_per_m2": 3.84, "asymmetry": 0.14, "isotope": "2H", "quadrupole_coupling_size_MHz": 0.266, "highest_NQR_line_MHz": 0.208}, "H2": {"Vzz_1e21_V_per_m2": 3.87, "asymmetry": 0.14, "isotope": "2H", "quadrupole_coupling_size_MHz": 0.268, "highest_NQR_line_MHz": 0.21}, "H3": {"Vzz_1e21_V_per_m2": 2.73, "asymmetry": 0.19, "isotope": "2H", "quadrupole_coupling_size_MHz": 0.189, "highest_NQR_line_MHz": 0.15}, "H4": {"Vzz_1e21_V_per_m2": 3.76, "asymmetry": 0.1, "isotope": "2H", "quadrupole_coupling_size_MHz": 0.26, "highest_NQR_line_MHz": 0.202}, "H5": {"Vzz_1e21_V_per_m2": 3.28, "asymmetry": 0.11, "isotope": "2H", "quadrupole_coupling_size_MHz": 0.227, "highest_NQR_line_MHz": 0.177}, "H6": {"Vzz_1e21_V_per_m2": 2.88, "asymmetry": 0.08, "isotope": "2H", "quadrupole_coupling_size_MHz": 0.199, "highest_NQR_line_MHz": 0.153}, "C1": {"Vzz_1e21_V_per_m2": -1.68, "asymmetry": 0.2}, "C2": {"Vzz_1e21_V_per_m2": -2.89, "asymmetry": 0.34}, "C3": {"Vzz_1e21_V_per_m2": 2.17, "asymmetry": 0.29}, "O1": {"Vzz_1e21_V_per_m2": 12.4, "asymmetry": 0.21, "isotope": "17O", "quadrupole_coupling_size_MHz": 7.66, "highest_NQR_line_MHz": 2.28}, "O2": {"Vzz_1e21_V_per_m2": 12.5, "asymmetry": 0.18, "isotope": "17O", "quadrupole_coupling_size_MHz": 7.76, "highest_NQR_line_MHz": 2.31}, "O3": {"Vzz_1e21_V_per_m2": -14.7, "asymmetry": 0.8, "isotope": "17O", "quadrupole_coupling_size_MHz": 9.09, "highest_NQR_line_MHz": 2.49}, "O4": {"Vzz_1e21_V_per_m2": 12.7, "asymmetry": 0.08, "isotope": "17O", "quadrupole_coupling_size_MHz": 7.84, "highest_NQR_line_MHz": 2.35}, "O5": {"Vzz_1e21_V_per_m2": 14.8, "asymmetry": 0.79, "isotope": "17O", "quadrupole_coupling_size_MHz": 9.14, "highest_NQR_line_MHz": 2.5}, "O6": {"Vzz_1e21_V_per_m2": -12.2, "asymmetry": 0.91, "isotope": "17O", "quadrupole_coupling_size_MHz": 7.56, "highest_NQR_line_MHz": 2.03}, "S": {"Vzz_1e21_V_per_m2": -1.47, "asymmetry": 0.31, "isotope": "33S", "quadrupole_coupling_size_MHz": 2.47, "highest_NQR_line_MHz": 1.25}}}, "ground_state": {"method": "r²SCAN+rVV10", "program": "dft", "energy_above_hull_meV_per_atom": 104, "magnetic_order": "none"}, "notes_on_the_results": {"notes": ["Where the asymmetry is near 1, Vzz's sign and axis say little.", "The remaining notes are on the crystal's structure and ground state.", "Its volume ends 6% smaller than in the measured structure from which it began. The calculation leaves out thermal and zero-point expansion."]}, "run_times": {"this_property": ["r²SCAN+rVV10 single point with electric field gradients (34 atoms, 120 k-points): 19 s on 16 vCPUs (AMD EPYC)."]}}